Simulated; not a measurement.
{"step": "CH2OH* → CHOH* + H*", "face": "NiSi(111)", "about": "Part of a network of reactions for the thermal atomic layer deposition of NiSi on itself. The slab was cut from the crystal at rev-vdW-DF2's lattice (a = 5.156, b = 3.364, c = 5.600 Å), and is 8.2 Å thick, with its lowest 57% of atoms held and Ni and Si outermost. In rev-vdW-DF2 it had the lowest surface energy, by only 1 to 3%, of 39 endings of 9 low-index faces that aren't polar, each in its smallest cell, at chemical potentials midway between those of the film's equilibria with its two neighbouring solids. In rev-vdW-DF2's tests of this slab with Cl, CO and an adatom, a finer k-mesh than the energies' moved an energy of adsorption by up to 0.01 eV (0.8%), a wider cell (where the site was the same) by 0.009 eV (0.7%), and more held layers by 0.03 eV (2.3%), where the percentages are of those energies' mean size.", "method": "Plane-wave PAW DFT in our DFT code. rev-vdW-DF2 made the structures and vibrations, from starts that learned potentials proposed, and r²SCAN+rVV10, optB88-vdW and RPBE are single points on those structures. optB88-vdW is close kin to rev-vdW-DF2, so their agreement shows little, and RPBE has no dispersion, so it binds large fragments too weakly. A star marks what is adsorbed. Each fragment is alone in its cell on a clean face, where a film that grows is crowded and rough. Energies are electronic, with no zero-point energy unless they say so. The slab is Ni42Si48, with its lowest 51 atoms held, in a cell of 1.16 nm² by 25 Å, with a dipole correction. Its k-mesh is 2×2 shifted for structures and 3×3 shifted for energies, which are extrapolated from a Gaussian smearing of 0.2 eV. Each energy had a search for lower electronic states. rev-vdW-DF2's also tested for a magnet, and the other methods have spin only where it found one. Wavenumbers are with the slab held still, so by the reduced mass the stretch of a bond to one of its atoms is too low, by up to about half where that atom is much the lighter. Reactants and products are each at their lowest found, and apart, from runs that aren't among those timed here. Atoms count as bonded within 1.22 times the sum of their covalent radii plus 0.1 Å, and hollows of different stacking aren't told apart.", "search": "The learned potential PET-MAD began 18 scans and 40 guesses with the bonds half made, and refined the lowest, which it also tried at 24 other places. Another learned potential climbed from 32 copies of the lowest tops. DFT tried 4 of the lowest paths, and a lower one may exist. Moves between sites and conformers are taken to be faster than the step. One calculator jumped between all these structures, which is the likely cause of any warning on its trajectory's energy.", "known_errors": ["Against 15 barriers of small molecules on Ru, Rh, Ir and NiAl, derived from measurements (three are those of functionals that match molecular beams, one of them RPBE), the mean absolute error was 0.41 eV (46% of the mean size) in rev-vdW-DF2, 0.50 (55%) in r²SCAN+rVV10, 0.35 (39%) in optB88-vdW and 0.16 (18%) in RPBE. On average rev-vdW-DF2 put the 7 from the gas 0.56 eV (77%) too low, the 5 splittings on the surface 0.29 eV (31%) too low and the 3 recombinations 0.28 eV (22%) too high. In rev-vdW-DF2, 29 differences between them of over 0.2 eV (0.87 on average) were 58% off, and 86% had the right sign. So rev-vdW-DF2 missed our pass mark (0.2 eV and 25%, with differences under 50% off and 85% right in sign). RPBE met it. Trends between faces are barely tested. No measured case had a halogen, a precursor or a large ligand, or was on Mo or a silicide.", "A random 162 steps were searched again on PET-MAD alone, about three times as hard and from another seed. In rev-vdW-DF2 its top was over 0.1 eV lower (about 14% of a typical barrier) in 24, and that much higher in 11. Only 10 of the lower ones were converged saddles that lead to the products, and those were at most 0.5 eV lower.", "As a test of the program alone, VASP made r²SCAN+rVV10 single points on the same structures for 1099 steps of smaller fragments without spin. Its barriers differed from our DFT code's by a mean 0.004 eV (0.6% of their mean size), and by at most 0.03."], "outcome": "The top is a saddle that was converged on DFT's forces, with a negative curvature along its mode. DFT relaxations from its two sides gave the structures before and after it. Those could stop at 0.05 eV/Å, so either may be a shelf and no true minimum.", "top_above_the_reactants_eV": {"rev-vdW-DF2": 1.22, "r²SCAN+rVV10": 1.24, "optB88-vdW": 1.29, "RPBE": 1.16, "range": "0.13 eV, 11% of their mean size (0.07 eV without RPBE)"}, "reaction_energy_eV": {"rev-vdW-DF2": 0.07, "r²SCAN+rVV10": -0.09, "optB88-vdW": 0.09, "RPBE": 0.2, "range": "0.29 eV, 258% of their mean size (0.18 eV without RPBE)", "signs": "differ"}, "rates": {"about": "By transition-state theory, at kT/h over the highest in free energy of the top and the two sides, with no tunnelling, diffusion or count of equivalent paths. Where two fragments meet, a constant is per site, and is to be multiplied by both coverages. The adsorbate's atoms vibrate harmonically on a rigid slab, with imaginary modes and those under 50 cm⁻¹ raised to that, which understates the entropy of what is loosely bound.", "°C": [200, 300, 400], "forward": {"rev-vdW-DF2_zero_point_change_to_the_top_eV": -0.15, "rev-vdW-DF2_prefactor_over_the_top_at_300_°C_per_s": "1.5e+13", "log10_rate_constant_per_s": {"rev-vdW-DF2": [1.8, 3.8, 5.3], "r²SCAN+rVV10": [1.6, 3.7, 5.2], "optB88-vdW": [1.0, 3.2, 4.8], "RPBE": [2.4, 4.3, 5.7], "range": [1.4, 1.1, 0.9], "range_without_RPBE": [0.8, 0.6, 0.5]}}, "backward": {"rev-vdW-DF2_zero_point_change_to_the_top_eV": -0.05, "rev-vdW-DF2_prefactor_over_the_top_at_300_°C_per_s": "5.1e+13", "log10_rate_constant_per_s": {"rev-vdW-DF2": [1.9, 4.0, 5.5], "r²SCAN+rVV10": [0.0, 2.4, 4.2], "optB88-vdW": [1.3, 3.5, 5.1], "RPBE": [3.8, 5.6, 6.9], "range": [3.8, 3.2, 2.7], "range_without_RPBE": [1.9, 1.6, 1.3]}}}, "in_rev-vdW-DF2": {"apart": {"CH2OH*": "C to 1 Si; O to 1 Si", "CHOH*": "C to 2 Si; O to 1 Si", "H*": "H to 1 Si"}, "along_the_path": {"before": {"eV_against_the_top_on_the_structures_mesh": -1.12, "parting_C1–H2_Å": 1.1, "bonded": "C to 1 Si"}, "top": {"eV_against_the_top_on_the_structures_mesh": 0.0, "parting_C1–H2_Å": 1.84, "bonded": "C to 1 Si; H to 1 Ni and 1 Si"}, "after": {"eV_against_the_top_on_the_structures_mesh": -0.06, "parting_C1–H2_Å": 2.44, "bonded": "C to 1 Si; H to 1 Ni and 1 Si"}}, "at_the_top": {"bonds_to_the_slab_Å": {"C1–Si(s)": [1.86], "H2–Ni(s)": [1.59], "H2–Si(s)": [1.9]}, "own_bonds_Å": {"C1–H3": 1.1, "C1–O4": 1.35, "O4–H5": 0.98}, "bader_charge_e": -0.76, "bader_charges_e": {"C1": -0.12, "H2": -0.2, "H3": 0.07, "O4": -1.06, "H5": 0.55}, "work_function_eV": {"clean": 4.92, "with_it": 4.74}, "d_band_centre_of_the_bonded_atoms_when_clean_eV": -2.02, "largest_move_of_a_slab_atom_Å": 0.14, "wavenumbers_cm-1": "633i 75 97 273 311 507 581 622 926 1143 1210 1364 1516 3016 3503", "structure_Å": "C1 0.00 0.00 1.66; H2 -0.29 -1.74 1.12; H3 -0.97 -0.25 2.11; O4 0.93 0.13 2.63; H5 1.75 0.50 2.24; Si(s) 0.10 0.74 -0.04; Si(s) -1.51 -2.21 -0.26; Ni(s) 0.69 -1.56 -0.13"}}, "run_times": ["a search for a fragment's poses with the learned potential PET-MAD (95 atoms): 246 s on 16 vCPUs (AMD EPYC).", "a search for a step's saddles with the learned potential PET-MAD (95 atoms): 1,446 s on 16 vCPUs (AMD EPYC).", "rev-vdW-DF2 search for a saddle and its ends in our DFT code, with the learned potential PET-MAD choosing the steps, 2 runs (95 atoms): 671 to 1,378 s each on 16 vCPUs (AMD EPYC).", "rev-vdW-DF2 relaxation of a slab in our DFT code (90 atoms): 40 s on 16 vCPUs (AMD EPYC).", "rev-vdW-DF2 single point on a slab in our DFT code, with a search for lower electronic states, 3 runs (90 to 95 atoms): 27 to 411 s each on 16 vCPUs (AMD EPYC).", "r²SCAN+rVV10 single point on a slab in our DFT code, with a search for lower electronic states, 2 runs (90 to 95 atoms): 126 to 173 s each on 16 vCPUs (AMD EPYC).", "optB88-vdW single point on a slab in our DFT code, with a search for lower electronic states, 2 runs (90 to 95 atoms): 44 to 61 s each on 16 vCPUs (AMD EPYC).", "RPBE single point on a slab in our DFT code, with a search for lower electronic states, 2 runs (90 to 95 atoms): 29 to 62 s each on 16 vCPUs (AMD EPYC).", "searches for saddles and their ends with a learned potential, and not DFT (95 atoms): 25 s on one shared H100.", "rev-vdW-DF2 force constants of an adsorbate by finite differences in our DFT code (95 atoms): 596 s on 16 vCPUs (AMD EPYC)."]}